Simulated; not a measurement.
{"formula": "Y2H2Br3Cl", "space_group": "P3m1", "property": "spin–orbit splittings at the band edges", "method": {"name": "r²SCAN with spin–orbit coupling", "program": "dft", "known_error": "In our tests on 11 semiconductors with no atom heavier than tellurium, r²SCAN's split-off energies were typically 5% under the measured ones (in Carrier and Wei, arXiv:cond-mat/0403409), while its gaps are usually too narrow, and its spin splittings have had only one test against measurement (Sakano et al., arXiv:1205.3005)."}, "notes": ["The bands, and so the gap, were made self-consistent with spin–orbit coupling, with no atom moved.", "Coordinates of k are in the reciprocal axes of the conventional cell.", "The remaining notes are on the crystal's structure and ground state.", "The gap of a halide in r²SCAN+rVV10 is typically 25 to 35% too narrow, by our tests."], "structure": {"cell": {"a": 3.795, "c": 13.732}, "sites": [["Y", "1a", 0, 0, 0], ["Y", "1a", 0, 0, 0.4883], ["H", "1b", "1/3", "2/3", 0.4896], ["H", "1c", "2/3", "1/3", 0.9999], ["Br", "1b", "1/3", "2/3", 0.1395], ["Br", "1b", "1/3", "2/3", 0.8604], ["Br", "1c", "2/3", "1/3", 0.6284], ["Cl", "1c", "2/3", "1/3", 0.363]], "relaxed_in": "r²SCAN+rVV10", "starting_structure": "a calculated one from the Open Quantum Materials Database"}, "values": {"r²SCAN_gap_without_the_coupling_eV": 4.16, "r²SCAN_gap_with_the_coupling_eV": 4.12, "valence_top_at": "near k = (0.03, 0.01, 0)", "conduction_bottom_at": "near k = (0.15, 0, 0)", "valence_spin_splitting_meV": 15, "valence_spin_splitting_coefficient_α_eV_Å": 0.12, "conduction_spin_splitting_meV": 5}, "ground_state": {"method": "r²SCAN+rVV10", "program": "dft", "energy_above_hull_meV_per_atom": 1, "magnetic_order": "none"}, "notes_on_the_results": {"notes": ["Without the coupling, neither edge is a threefold level that lies clear of the other bands, so no split-off energy is given.", "Spins at the valence edge: the band's two branches lie 15 meV apart. The edge lies 0.070 Å⁻¹ from Γ, where time reversal makes them meet, and 5.8 meV higher than the band there. Near Γ they part by 2αk, with a linear coefficient α of 0.12 eV Å across [0 0 1] and next to nothing along it. The spins circle round the point at right angles to k, in Rashba's pattern. Their component along any one axis makes up at most 50% of their squared length, with each direction of k weighted by its splitting squared. Rashba's pattern makes up 100% of the spins' squared length, with the same weights.", "Spins at the conduction edge: the band's two branches lie 4.5 meV apart. The edge is a valley away from the k-points at which time reversal makes them meet, so it has no linear coefficient."]}, "run_times": {"this_property": ["r²SCAN single point, 2 runs (8 atoms): 5 s (72 k-points) and 11 s (300 k-points) on 4 vCPUs (AMD EPYC).", "r²SCAN single point with band energies, 4 runs (8 atoms, 72 k-points): from 7 s (bands at 21 k-points) to 11 s (bands at 74 k-points) on 4 vCPUs (AMD EPYC), summing to 33 s.", "r²SCAN+SOC single point with band energies (8 atoms, 72 k-points, with a search for the band edges over many further k-points): 13 s on 16 vCPUs (AMD EPYC).", "Together these used 6.7 vCPU-minutes."]}}